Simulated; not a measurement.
{"film": "phosphosilicate glass with one P to eight Si", "guest": "Nb", "method": "Plane-wave PAW DFT in our DFT code, at Γ, in fixed periodic cells with one added atom of the guest. Many starts were proposed by a learned potential, and r²SCAN found every structure here, with a cutoff of 330 eV, coarse grids and a held total spin. Energies are single points at those structures, with a free spin and the program's search for lower electronic states, in r²SCAN, r²SCAN+rVV10 and PBEsol at 570 eV, and in HSE06 and DD-PBE0 at 510 eV. (The cutoffs are smooth, and the program's warnings quote their upper ends, 10% higher.) Another method may prefer another site, spin or path than r²SCAN's. DD-PBE0 is PBE0 with 1/ε∞ of exact exchange, here 0.46. A full shell with a wide gap was tested for a magnetic state only in r²SCAN. There is no spin–orbit coupling, and no thermal or zero-point term. A cell's highest filled and lowest empty Kohn–Sham levels are given where they lie at the guest, shifted for its images, which can put them outside the gap.", "cells": "The film is modelled by 5 periodic cells, with no surface, which were chosen from 12 for a low energy and a wide gap. Each was built from chosen groups, with no dangling bond, by Wooten, Winer and Weaire's bond switching on our own rough springs, at a chosen 2.2 g/cm³, so its chemistry is assumed, and a deposited film has more defects. The learned potential PET-MAD-S 1.6 then relaxed each, with or without a brief anneal, and kept whichever of 50 or more local disturbances lowered it, and r²SCAN+rVV10 relaxed it to zero stress. This record uses 3 of them.", "check_against_measurements": "We found no measured energy of solution or charge level to check these against. Ten ions' bonds in silica, two silicate glasses and As₂Se₃ were a mean of 3.7% from those in X-ray absorption, and mostly too long, which missed our mark of 3%. The measured ions have compensating charges nearby, which these lack, and six are in a glass of another composition.", "known_errors": "Cells scatter by a median 0.14 eV, and in 10 trials another seed's first search moved the stablest energy by a mean of 0.15 eV (each about 6% of a typical one), and at worst by 0.65 eV. In cells four times as large, 9 energies at charge +1 moved by a mean of 0.02 eV (about 1%), 16 at +2 by 0.10 eV (2%), and 10 at higher charges by 0.25 eV (5%), and at worst by 0.53 eV. About a tenth of charged sites have a potential that is centred away from the guest, and can be further off. VASP's r²SCAN, at the same structures, differed from 21 energies of solution by a mean of 0.04 eV (1.5%). A search twice as hard found a site over 0.1 eV lower for 16 of 81 charges, and ended that much higher for 3. Real films have rarer and deeper sites, and other defects, than a few small cells do, and their density may differ.", "film_alone": {"atoms_in_a_cell": {"Si": 32, "P": 4, "O": 74}, "density_g_per_cm3": 2.31, "r²SCAN_permittivity_at_Γ_as_a_median_of_three_cells": {"static": 4.0, "optical": 2.19}, "gap_at_Γ_eV": {"r²SCAN": 6.0, "r²SCAN+rVV10": 5.88, "PBEsol": 5.3, "HSE06": 7.1, "DD-PBE0": 10.04}}, "definitions": "An energy of solution is that of moving one atom from its own crystal (bcc Nb, relaxed in each semilocal method on a dense mesh), or from the vacuum, to the lowest site found in a cell. Any electrons go to or from the middle of that method's gap. A real contact sets another Fermi level, and each eV higher adds the charge × 1 eV, so a negative energy needn't mean that the metal dissolves. A charge is the whole cell's, and needn't be the guest's oxidation state. Its images are corrected by Kumagai and Oba's scheme. Charges from 0 to +3 were tried. A learned potential relaxed over 100 starts in a cell, in its voids and its bonds, and at each charge r²SCAN relaxed the lowest few and some others. The guest replaces no atom, so a slow reaction with the film could end lower. A charge has values only if r²SCAN leaves no loose electron, hole or spin in the film in at least half of the cells, though the film's own bonds may take up or give a pair of electrons. A level under 0 or over the gap lies in a band. Two of the film's atoms count as bonded up to 0.33 Å over their covalent radii's sum, unless both are Si, Ge, B or P and they share two or more N, O or C neighbours. A bond is listed as broken or made only if their distance also changes by over 0.5 Å, and a metal's contacts with metals, Si or Ge aren't listed.", "stablest_charge_at_mid-gap": {"r²SCAN": "0", "r²SCAN+rVV10": "0", "PBEsol": "0", "HSE06": "0", "DD-PBE0": "0"}, "its_mean_energy_of_solution_eV": {"from_its_crystal": {"r²SCAN": 0.41, "r²SCAN+rVV10": 0.34, "PBEsol": 0.87}, "from_the_free_atom": {"r²SCAN": -6.01, "r²SCAN+rVV10": -6.42, "PBEsol": -6.84, "HSE06": -5.36, "DD-PBE0": -4.68}}, "references'_moments_μB": {"the_free_atom": 5.0}, "mean_charge_levels_over_the_valence_edge_eV": {"r²SCAN": {"+3/+2": 0.94, "+2/+1": 1.69, "+1/0": 2.22}, "r²SCAN+rVV10": {"+3/+2": 0.95, "+2/+1": 1.69, "+1/0": 2.21}, "PBEsol": {"+3/+2": 0.75, "+2/+1": 1.32, "+1/0": 2.16}, "HSE06": {"+3/+2": 1.77, "+2/+1": 2.69, "+1/0": 3.16}, "DD-PBE0": {"+3/+2": 3.57, "+2/+1": 4.77, "+1/0": 4.9}}, "methods_agree_on": {"the_stablest_charge": true, "the_sign_from_its_crystal": true, "the_sign_from_the_free_atom": true}, "by_charge": {"0": {"mean_from_its_crystal_eV": {"r²SCAN": 0.41, "r²SCAN+rVV10": 0.34, "PBEsol": 0.87}, "mean_from_the_free_atom_eV": {"r²SCAN": -6.01, "r²SCAN+rVV10": -6.42, "PBEsol": -6.84, "HSE06": -5.36, "DD-PBE0": -4.68}, "r²SCAN_lowest_sites": {"cell 1": {"from_its_crystal_eV": 0.22, "film's_bonds_changed": {"broken": {"P–O": 3}}, "neighbours_Å": "O 1.90, O 1.96, O 1.98, O 2.02, O 2.28", "guest's_Bader_charge_e": 2.52, "cell's_moment_μB": 1.0, "guest's_Hirshfeld_moment_μB": 0.06, "highest_filled_level": {"over_the_film's_valence_edge_eV": 2.69, "share_on_the_guest": 0.07}, "lowest_empty_level": {"over_the_film's_valence_edge_eV": 4.08, "share_on_the_guest": 0.38}, "atoms_within_3.6_Å_of_the_guest_xyz": "O -0.38 -1.81 -0.45; O -1.87 0.51 0.27; O 0.22 1.56 -1.20; O 1.59 0.49 1.15; O -0.13 -0.87 2.10; P 1.00 0.43 -2.13; P 1.17 -0.22 2.46; P -3.04 0.86 -0.68; O -2.44 0.65 -2.12; Si -1.33 -3.03 -0.01"}, "cell 2": {"from_its_crystal_eV": 0.53, "film's_bonds_changed": {"broken": {"P–O": 3}}, "neighbours_Å": "O 1.88, O 1.91, O 1.91, O 1.95", "guest's_Bader_charge_e": 2.52, "cell's_moment_μB": 1.0, "guest's_Hirshfeld_moment_μB": 0.04, "highest_filled_level": {"over_the_film's_valence_edge_eV": 2.32, "share_on_the_guest": 0.05}, "lowest_empty_level": {"over_the_film's_valence_edge_eV": 4.0, "share_on_the_guest": 0.17}, "atoms_within_3.6_Å_of_the_guest_xyz": "O -1.69 -0.45 0.70; O 0.23 -1.43 -1.24; O 1.72 -0.20 0.81; O -0.16 1.93 0.21; P -0.21 1.91 -1.44; Si -2.38 -1.77 1.32; Si 2.42 0.34 2.15; Si 1.19 -1.80 -2.48; O -1.18 -2.76 1.83"}, "cell 3": {"from_its_crystal_eV": 0.48, "film's_bonds_changed": {"broken": {"P–O": 3}, "made": {"Si–O": 1}}, "neighbours_Å": "O 1.90, O 1.90, O 1.93, O 1.99, O 2.54", "guest's_Bader_charge_e": 2.55, "cell's_moment_μB": 1.0, "guest's_Hirshfeld_moment_μB": 0.03, "highest_filled_level": {"over_the_film's_valence_edge_eV": 2.79, "share_on_the_guest": 0.04}, "lowest_empty_level": {"over_the_film's_valence_edge_eV": 4.29, "share_on_the_guest": 0.28}, "atoms_within_3.6_Å_of_the_guest_xyz": "O 1.30 -1.34 0.36; O -1.54 -1.09 -0.25; O 1.13 1.15 -1.07; O 0.11 0.30 1.96; P -0.75 1.65 1.57; O -0.29 -1.08 -2.28; Si -1.36 -2.19 -1.45; Si 2.06 2.45 -0.93; Si 2.28 -2.34 1.13"}}}, "+1": {"mean_from_its_crystal_eV": {"r²SCAN": 1.19, "r²SCAN+rVV10": 1.07, "PBEsol": 1.36}, "mean_from_the_free_atom_eV": {"r²SCAN": -5.23, "r²SCAN+rVV10": -5.69, "PBEsol": -6.34, "HSE06": -4.97, "DD-PBE0": -4.57}, "r²SCAN_lowest_sites": {"cell 1": {"from_its_crystal_eV": 0.64, "charge_correction_in_that_eV": 0.41, "film's_bonds_changed": {"broken": {"P–O": 3}}, "neighbours_Å": "O 1.85, O 1.94, O 2.03, O 2.04, O 2.13", "guest's_Bader_charge_e": 2.59, "cell's_moment_μB": 0, "highest_filled_level": {"over_the_film's_valence_edge_eV": 0.41, "share_on_the_guest": 0.25}, "lowest_empty_level": {"over_the_film's_valence_edge_eV": 2.76, "share_on_the_guest": 0.52}, "atoms_within_3.6_Å_of_the_guest_xyz": "O -0.40 -1.71 -0.59; O -1.84 0.61 0.17; O 1.60 0.60 1.10; O 0.24 1.52 -1.34; O -0.12 -0.78 1.98; P 1.44 0.68 -1.93; P 1.18 -0.13 2.40; Si -1.38 -2.96 -0.16; P -3.05 0.97 -0.75; O -2.46 0.77 -2.20; O 3.06 1.50 -0.89"}, "cell 2": {"from_its_crystal_eV": 1.91, "charge_correction_in_that_eV": 0.46, "film's_bonds_changed": {"broken": {"P–O": 2}}, "neighbours_Å": "O 1.85, O 1.86, O 1.99, O 2.16, O 2.51", "guest's_Bader_charge_e": 2.4, "cell's_moment_μB": 0, "highest_filled_level": {"over_the_film's_valence_edge_eV": 0.25, "share_on_the_guest": 0.34}, "lowest_empty_level": {"over_the_film's_valence_edge_eV": 3.07, "share_on_the_guest": 0.65}, "atoms_within_3.6_Å_of_the_guest_xyz": "O 1.77 0.48 0.25; O 0.07 -0.63 -1.75; O -0.84 1.34 1.21; O -1.46 -1.39 0.79; P -1.34 1.96 -0.21; O -2.35 0.65 -0.58; Si -2.92 -0.62 0.27; Si 2.28 1.37 1.52; O 1.58 0.67 2.81; Si 0.93 -0.72 -3.14; Si -1.38 -2.50 2.10"}, "cell 3": {"from_its_crystal_eV": 1.01, "charge_correction_in_that_eV": 0.37, "film's_bonds_changed": {"broken": {"Si–O": 1, "P–O": 3}, "made": {"Si–O": 1}}, "neighbours_Å": "O 1.88, O 1.91, O 1.96, O 1.98, O 2.19", "guest's_Bader_charge_e": 2.68, "cell's_moment_μB": 0, "highest_filled_level": {"over_the_film's_valence_edge_eV": 1.16, "share_on_the_guest": 0.22}, "lowest_empty_level": {"over_the_film's_valence_edge_eV": 2.78, "share_on_the_guest": 0.03}, "atoms_within_3.6_Å_of_the_guest_xyz": "O 1.22 -1.23 0.72; O 1.13 1.45 -0.52; O -1.58 -1.11 0.35; O -0.24 -0.59 -1.87; O 0.11 0.75 2.05; P -1.12 1.55 1.60; Si -1.76 -2.44 -0.48; O -0.44 -3.34 -0.63; Si 2.20 -2.21 1.53; Si 2.11 2.73 -0.46; Si 0.12 -0.52 -3.44"}}}, "+2": {"mean_from_its_crystal_eV": {"r²SCAN": 2.5, "r²SCAN+rVV10": 2.33, "PBEsol": 2.69}, "mean_from_the_free_atom_eV": {"r²SCAN": -3.92, "r²SCAN+rVV10": -4.43, "PBEsol": -5.01, "HSE06": -4.11, "DD-PBE0": -4.31}, "r²SCAN_lowest_sites": {"cell 1": {"from_its_crystal_eV": 1.9, "charge_correction_in_that_eV": 1.52, "film's_bonds_changed": {"broken": {"Si–O": 1, "P–O": 2}, "made": {"Si–O": 1, "P–O": 1}}, "neighbours_Å": "O 1.95, O 1.99, O 2.01, O 2.10, O 2.27, O 2.37", "guest's_Bader_charge_e": 2.54, "cell's_moment_μB": 1.0, "guest's_Hirshfeld_moment_μB": 0.82, "highest_filled_level": {"over_the_film's_valence_edge_eV": 0.95, "share_on_the_guest": 0.69}, "lowest_empty_level": {"over_the_film's_valence_edge_eV": 2.14, "share_on_the_guest": 0.66}, "atoms_within_3.6_Å_of_the_guest_xyz": "O -0.05 -0.65 -1.84; O 1.01 1.57 -0.70; O -0.70 -1.78 0.64; O 1.94 -0.45 0.65; O -1.06 0.12 2.01; O -2.03 1.16 -0.37; Si -1.52 -1.51 2.00; Si 0.37 -2.11 -2.35; P 3.28 -0.37 -0.06; O 1.22 -2.84 -1.21; P 2.22 1.88 -1.68; O -3.12 -1.12 -1.06; Si -2.17 2.75 0.22; Si -3.26 0.45 -1.26; Si -1.48 1.48 2.85; O 1.83 0.92 -2.95"}, "cell 2": {"from_its_crystal_eV": 3.06, "charge_correction_in_that_eV": 1.39, "film's_bonds_changed": {"broken": {"Si–O": 1, "P–O": 3}, "made": {"Si–O": 1, "P–O": 1}}, "neighbours_Å": "O 1.83, O 1.85, O 1.85, O 1.86", "guest's_Bader_charge_e": 2.82, "cell's_moment_μB": 1.0, "guest's_Hirshfeld_moment_μB": 0.11, "highest_filled_level": {"over_the_film's_valence_edge_eV": 0.86, "share_on_the_guest": 0.08}, "lowest_empty_level": {"over_the_film's_valence_edge_eV": 2.13, "share_on_the_guest": 0.61}, "atoms_within_3.6_Å_of_the_guest_xyz": "O 0.32 -1.36 -1.18; O -1.72 -0.19 0.66; O -0.15 1.54 -1.01; O 1.43 0.06 1.19; Si -2.50 -1.58 1.11; O -1.25 -2.54 1.54; P -0.80 1.93 -2.49; Si 1.41 -1.98 -2.27; Si 2.29 0.54 2.49; O -0.07 0.81 -3.37"}, "cell 3": {"from_its_crystal_eV": 2.54, "charge_correction_in_that_eV": 1.57, "film's_bonds_changed": {"broken": {"Si–O": 1, "P–O": 1}, "made": {"Si–O": 1}}, "neighbours_Å": "O 1.86, O 1.90, O 1.97, O 2.33, O 2.36, O 2.64", "guest's_Bader_charge_e": 2.47, "cell's_moment_μB": 1.0, "guest's_Hirshfeld_moment_μB": 0.77, "highest_filled_level": {"over_the_film's_valence_edge_eV": 0.64, "share_on_the_guest": 0.65}, "lowest_empty_level": {"over_the_film's_valence_edge_eV": 2.31, "share_on_the_guest": 0.63}, "atoms_within_3.6_Å_of_the_guest_xyz": "O 1.73 0.70 -0.04; O 0.11 -1.35 -1.33; O -0.12 0.02 1.97; O -2.13 0.78 -0.53; O -1.03 -1.89 0.96; O -0.63 2.53 0.38; P -0.14 -1.51 2.43; Si -1.57 2.30 -0.95; O 1.28 -2.01 1.85; O -0.58 2.32 -2.21; Si 0.62 -1.43 -2.89; Si 2.76 1.95 0.18; Si -1.24 -3.29 0.15; Si -3.57 0.19 0.14"}}}, "+3": {"mean_from_its_crystal_eV": {"r²SCAN": 4.56, "r²SCAN+rVV10": 4.32, "PBEsol": 4.59}, "mean_from_the_free_atom_eV": {"r²SCAN": -1.86, "r²SCAN+rVV10": -2.44, "PBEsol": -3.11, "HSE06": -2.33, "DD-PBE0": -2.86}, "r²SCAN_lowest_sites": {"cell 1": {"from_its_crystal_eV": 4.24, "charge_correction_in_that_eV": 3.45, "film's_bonds_changed": {"broken": {"Si–O": 1, "P–O": 2}, "made": {"Si–O": 1, "P–O": 1}}, "neighbours_Å": "O 1.84, O 1.94, O 1.96, O 2.03, O 2.22, O 2.25", "guest's_Bader_charge_e": 2.92, "cell's_moment_μB": 0, "highest_filled_level": {"over_the_film's_valence_edge_eV": -2.12, "share_on_the_guest": 0.01}, "lowest_empty_level": {"over_the_film's_valence_edge_eV": 0.19, "share_on_the_guest": 0.66}, "atoms_within_3.6_Å_of_the_guest_xyz": "O 0.17 -0.73 -1.68; O 0.93 1.58 -0.63; O -0.65 -1.72 0.68; O 1.85 -0.41 0.72; O -1.85 1.19 -0.28; O -0.92 0.19 2.04; Si -1.45 -1.43 2.08; Si 0.54 -2.20 -2.32; P 3.25 -0.28 0.08; O -2.95 -1.06 -1.04; P 2.20 1.95 -1.59; Si -3.13 0.51 -1.21; O 1.35 -2.93 -1.16; Si -2.03 2.82 0.29; O 1.85 0.99 -2.84; O 3.33 0.89 -0.90; Si -1.33 1.54 2.93"}, "cell 2": {"from_its_crystal_eV": 4.92, "charge_correction_in_that_eV": 3.47, "film's_bonds_changed": {"broken": {"Si–O": 2, "P–O": 2}, "made": {"Si–O": 2, "P–O": 1}}, "neighbours_Å": "O 1.68, O 1.89, O 1.99, O 2.21, O 2.27, O 2.57", "guest's_Bader_charge_e": 2.75, "cell's_moment_μB": 0, "lowest_empty_level": {"over_the_film's_valence_edge_eV": 1.08, "share_on_the_guest": 0.64}, "atoms_within_3.6_Å_of_the_guest_xyz": "O -1.45 0.42 -0.74; O -0.64 -0.59 1.68; O 1.60 0.51 -1.07; O 0.08 2.17 0.44; O 0.02 -1.70 -1.51; O 1.65 0.98 1.70; P 1.07 2.49 1.76; O -0.59 2.57 -2.09; Si 0.09 -1.21 -3.15; Si -0.39 3.29 -0.71; O -0.48 0.23 -3.39; Si -1.23 -0.42 3.22; Si 0.51 -3.26 -1.14; Si 2.80 1.21 -1.91"}, "cell 3": {"from_its_crystal_eV": 4.51, "charge_correction_in_that_eV": 3.18, "film's_bonds_changed": {"broken": {"Si–O": 2}, "made": {"Si–O": 2}}, "neighbours_Å": "O 1.93, O 2.07, O 2.25, O 2.30, O 2.35, O 2.58", "guest's_Bader_charge_e": 2.06, "cell's_moment_μB": 2.0, "guest's_Hirshfeld_moment_μB": 1.66, "highest_filled_level": {"over_the_film's_valence_edge_eV": 0.11, "share_on_the_guest": 0.73}, "lowest_empty_level": {"over_the_film's_valence_edge_eV": 1.7, "share_on_the_guest": 0.69}, "atoms_within_3.6_Å_of_the_guest_xyz": "O 1.66 -0.41 0.90; O -0.94 -1.59 -0.93; O 1.38 0.50 -1.71; O -0.21 2.11 0.90; O -0.37 -1.00 2.10; O -1.05 1.91 -1.37; Si 1.29 -1.00 2.36; Si -1.39 2.81 -0.05; O 2.17 2.28 -0.13; P -0.68 -2.23 -2.28; Si 1.29 2.83 1.12; P 2.56 1.65 -1.49; Si 0.91 0.17 -3.30; O -0.10 -1.14 -3.23; Si -1.78 -0.80 2.96"}}}}, "doubts": ["Some of these results are doubtful; see the notes after them."], "notes_on_the_results": {"doubts": ["No lower charge than the stablest was tried.", "At charge +2, the cells' sites rank quite differently in DD-PBE0 than in r²SCAN, so the mean there is probably too high, and its levels unsure.", "At charge +3, the cells' sites rank quite differently in PBEsol and DD-PBE0 than in r²SCAN, so the mean there is probably too high, and its levels unsure."]}, "run_times": ["the guest's starting places, by geometry alone, 3 runs: 8 to 10 s each on 4 vCPUs (AMD EPYC 9755).", "relaxations with a learned potential, and not DFT, 24 runs (111 atoms): 3 to 25 s each on one shared H100.", "relaxations at each charge, in r²SCAN at the searches' cutoff, in our DFT code, 3 runs (111 atoms): 198 to 216 s each on one H100.", "single points in r²SCAN, then r²SCAN+rVV10, then PBEsol, with the search for lower states, in our DFT code, 15 runs (110 to 111 atoms): 50 to 403 s each on 8 vCPUs (AMD EPYC, AMD EPYC 9755).", "single points in HSE06, then DD-PBE0, with the search for lower states, in our DFT code, 3 runs (110 atoms): 14 to 17 s each on one H200.", "relaxations of the film with the guest taken out, in r²SCAN at the searches' cutoff, in our DFT code, 3 runs (110 atoms): 423 to 838 s each on 4 vCPUs (AMD EPYC 9755).", "single points in r²SCAN, with the search for lower states, in our DFT code, 3 runs (110 atoms): 51 to 171 s each on 8 vCPUs (AMD EPYC 9755).", "single points in HSE06, then DD-PBE0, with the search for lower states, in our DFT code, 11 runs (111 atoms): 25 to 40 s each on one H100.", "single points in HSE06, then DD-PBE0, with the search for lower states, in our DFT code (111 atoms): 1,248 s on 16 vCPUs (Intel Xeon 6975P-C).", "the free atom in r²SCAN, in our DFT code (1 atoms): 62 s on 8 vCPUs (AMD EPYC).", "the free atom in r²SCAN+rVV10, in our DFT code (1 atoms): 88 s on 8 vCPUs (AMD EPYC).", "the free atom in PBEsol, in our DFT code (1 atoms): 135 s on 8 vCPUs (AMD EPYC).", "the free atom in HSE06, in our DFT code (1 atoms): 79 s on 8 vCPUs (AMD EPYC).", "the free atom in DD-PBE0, in our DFT code (1 atoms): 191 s on 8 vCPUs (AMD EPYC 9755).", "the guest's own crystal, relaxed in r²SCAN, in our DFT code (1 atoms): 11 s on 8 vCPUs (AMD EPYC).", "the guest's own crystal, relaxed in r²SCAN+rVV10, in our DFT code (1 atoms): 13 s on 8 vCPUs (AMD EPYC).", "the guest's own crystal, relaxed in PBEsol, in our DFT code (1 atoms): 10 s on 8 vCPUs (AMD EPYC)."]}